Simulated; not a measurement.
{"formula": "HfVAs", "space_group": "Pnma", "property": "relaxed structure and formation energy", "method": {"name": "r²SCAN", "program": "dft", "known_error": "On magnetic metals in our tests, it missed measured formation enthalpies by 0.08 eV per atom and volumes by 2% on average. Its competing phases and elements may have used any of our builds. Put on one zero, their energies agreed within 0.13 meV per atom in nine of ten, but about one magnetic run in fifty ended in another state."}, "notes": ["A learned potential took the relaxation's first steps, and DFT finished it. No distortion of lower symmetry was looked for, except any that an order of spins or orbitals brings, so the crystal may be unstable against one.", "The values with spin–orbit coupling rest on a further run, with no atom moved and the spins started along c. All the others leave it out.", "The hull is built from a list of measured and predicted phases of these elements, in the same method. Most of those were relaxed by a learned potential and then loosely by DFT, which in a few left the potential's cell as it was.", "In our tests the cohesive energies of 22 transition metals missed by 0.4 eV per atom on average, and a compound carries its elements' errors in proportion.", "The states at the Fermi level are averaged over about 0.1 eV.", "Our list of phases has no other structure of this formula, so none was compared."], "caution": "Some of these results are doubtful; see the notes after them.", "values": {"formation_energy_eV_per_atom": -0.885, "energy_above_hull_meV_per_atom": 0, "cohesive_energy_eV_per_atom": 5.52, "band_gap_eV": 0.0, "states_at_fermi_level_per_eV_per_atom": 0.37, "unenhanced_sommerfeld_coefficient_mJ_per_K2_per_mol_of_atoms": 0.87, "density_g_per_cm3": 10.43, "volume_Å3_per_atom": 16.15, "magnetic_order": "antiferromagnetic", "kind_of_order_is_decided_in_this_method": false, "net_moment_μB_per_formula_unit": 0.0, "formation_energy_with_spin_orbit_eV_per_atom": -0.886, "band_gap_with_spin_orbit_eV": 0.0, "states_at_fermi_level_with_spin_orbit_per_eV_per_atom": 0.37, "dimensions_of_bonding": 3, "is_polar": false, "nearest_neighbours_Å": {"V–As": 2.51, "Hf–As": 2.71}, "neighbours": {"Hf": "5 As (2 at 2.71, 2 at 2.72 and 1 at 2.86 Å), 6 V at 2.97 to 3.35 Å and 6 Hf (2 at 3.29, 2 at 3.56 and 2 at 3.62 Å)", "V": "4 As (2 at 2.51, 1 at 2.58 and 1 at 2.59 Å), 2 V at 2.65 Å and 6 Hf at 2.97 to 3.35 Å [VAs₄ tetrahedron, angles 90 to 120°]", "As": "4 V (2 at 2.51, 1 at 2.58 and 1 at 2.59 Å) and 5 Hf (2 at 2.71, 2 at 2.72 and 1 at 2.86 Å)"}, "lowest_mixture_of_other_formulas": [{"formula": "Hf3As2", "space_group": "Pnma", "share_of_atoms": 0.556, "formation_energy_eV_per_atom": -1.02, "structure_is_from": "the Materials Project"}, {"formula": "V3As", "space_group": "Pm-3n", "share_of_atoms": 0.444, "formation_energy_eV_per_atom": -0.527, "structure_is_from": "the Materials Project"}], "energy_above_that_mixture_meV_per_atom": -84}, "structure": {"cell": {"a": 6.738, "b": 3.561, "c": 8.078}, "sites": [["Hf", "4c", 0.0442, 0.25, 0.1672], ["V", "4c", 0.1279, 0.25, 0.5584], ["As", "4c", 0.2567, 0.25, 0.861]], "relaxed_in": "r²SCAN", "before_relaxation": {"source": "a calculated one, made by putting other elements into a structure from the Materials Project or the Crystallography Open Database and relaxing it with the learned potential PET-OMat", "space_group": "Pnma", "cell": {"a": 6.742, "b": 3.578, "c": 8.102}, "sites": [["Hf", "4c", 0.0457, 0.25, 0.1663], ["V", "4c", 0.1269, 0.25, 0.5561], ["As", "4c", 0.2564, 0.25, 0.861]]}}, "notes_on_the_results": {"notes": ["Through its 5 As, Hf shares edges with 6 Hf and 6 V, and corners with 8 Hf (Hf–As–Hf 138 to 139°) and 8 V. Through its 4 As, V shares edges with 6 Hf and 2 V, and corners with 8 Hf and 8 V (V–As–V 90 to 135°).", "The formation energy is relative to hcp Hf, bcc V and black As (not its usual form).", "The relaxed crystal is itself among the listed phases, one built by analogy with a form of HfVP.", "The magnetic order is undecided, since the lowest states are too close to rank with confidence. Only some starts reach its moments, and DFT often gives such a metal moments that the real one lacks, so this one's may not be real."]}, "run_times": {"relaxation_and_ground_state": ["The learned potential PET-OMat, first guess at the structure, which DFT may not use (12 atoms): 8 s on 4 vCPUs (AMD EPYC).", "r²SCAN single point, 21 runs: from 12 s (12 atoms, 192 k-points, light settings) to 4.2 min (12 atoms, 420 k-points, spin-polarised) on 4 vCPUs, summing to 23 min.", "r²SCAN single point (24 atoms, 96 k-points, spin-polarised, light settings): 56 s on 16 vCPUs (Intel Xeon).", "r²SCAN relaxation, 2 runs (12 atoms, 192 k-points): 18 s (5 steps) and 26 s (6 steps) on 4 vCPUs.", "r²SCAN relaxation (12 atoms, 192 k-points, spin-polarised, 7 steps): 7 s on one H100 GPU.", "r²SCAN single point (12 atoms, 168 k-points, spin-polarised, light settings): 3.5 min on 4 vCPUs (Intel Xeon Platinum 8488C).", "r²SCAN single point with band energies (12 atoms, 420 k-points, bands at 226 k-points, spin-polarised): 72 s on 16 vCPUs (AMD EPYC).", "r²SCAN single point with density of states (12 atoms, 108 k-points, 864-point k-mesh for the density of states, spin-polarised): 35 s on 16 vCPUs (AMD EPYC).", "r²SCAN+SOC single point with density of states (12 atoms, 108 k-points, 864-point k-mesh for the density of states): 61 min on 4 vCPUs (Intel Xeon Platinum 8259CL).", "Together these used 6.6 vCPU-hours and 7 s of an H100."]}}